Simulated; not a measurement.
{"formula": "Rb2HgCl2F2", "space_group": "I4/mmm", "property": "Bader charges", "method": {"name": "r²SCAN+rVV10, with Bader's analysis of the density", "program": "our DFT code", "known_error": "In our tests on over 100 crystals, our DFT code's and VASP's mean charges of an element differed by 0.01 e in the median, and by about 0.3 e at most, in perchlorates, where our DFT code's match a calculation with all the electrons."}, "notes": ["A Bader charge is not an oxidation state: in a salt it's usually smaller, and in an alloy it also counts how the atoms share the space.", "Our own script averages the atoms' charges, and gives any maximum of the density on a bond between two like atoms of a non-metal or metalloid to those atoms.", "The values leave out spin–orbit coupling.", "The remaining notes are on the crystal's structure and ground state.", "The gap of a halide in r²SCAN+rVV10 is typically 25 to 35% too narrow, by our tests."], "values": {"mean_charges_e": {"Rb": 0.88, "Hg": 1.12, "Cl": -0.66, "F": -0.78}, "mean_basin_volumes_Å3": {"Rb": 26.0, "Hg": 17.9, "Cl": 34.6, "F": 14.7}}, "structure": {"cell": {"a": 4.705, "c": 15.328}, "sites": [["Rb", "4e", 0, 0, 0.3788], ["Hg", "2a", 0, 0, 0], ["Cl", "4e", 0, 0, 0.1646], ["F", "4c", 0, 0.5, 0]], "relaxed_in": "r²SCAN+rVV10", "starting_structure": "a calculated one, made by putting other elements into a structure from the Materials Project or the Crystallography Open Database and relaxing it with the learned potential PET-OMat"}, "ground_state": {"method": "r²SCAN+rVV10", "program": "our DFT code", "energy_above_hull_meV_per_atom": 0, "magnetic_order": "none"}, "run_times": {"this_property": ["Our DFT code, r²SCAN+rVV10 single point with Bader charges (7 atoms, 243 k-points): 12 s on 4 vCPUs (Intel Xeon)."]}}